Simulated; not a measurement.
{"formula": "CaBiO(PO4)", "space_group": "P-1", "property": "large polarons", "method": {"name": "r²SCAN, by Fröhlich's model and Feynman's solution of it, from the band masses, the Born charges and the vibrations at Γ", "program": "dft", "known_error": "In our tests on six simple semiconductors and halides, the electrons' coupling lay within 20% of the value that follows from measurements in five (listed by Devreese, arXiv:cond-mat/0004497) and was half of it in CuCl (whose measured phonon we took from memory), and holes, edges of d or f bands and compounds of Pb, Bi or Po weren't tested."}, "notes": ["Spin–orbit coupling is left out. Where an edge is made of the levels of Bi, other than s levels, it can change that carrier's mass severalfold, and the other values change with the mass.", "Masses are in electron masses, at the polar phonons' energy from each band edge, and α is the Fröhlich coupling. The model leaves out short-range forces, which can trap a carrier whatever its α.", "Here k is in the reciprocal vectors of the cell that is given.", "The remaining notes are on the crystal's structure and ground state.", "With spin–orbit coupling a gap in r²SCAN is usually too narrow, so it needn't be nearer the real one than the gap without."], "structure": {"cell": {"a": 5.569, "b": 6.676, "c": 6.923, "alpha": 106.25, "beta": 108.14, "gamma": 101.09}, "sites": [["Ca", "2i", 0.1677, 0.1047, 0.3208], ["Bi", "2i", 0.3918, 0.7286, 0.9488], ["P", "2i", 0.2009, 0.6671, 0.3808], ["O", "2i", 0.0202, 0.2307, 0.6075], ["O", "2i", 0.0869, 0.4234, 0.2302], ["O", "2i", 0.2484, 0.9991, 0.9628], ["O", "2i", 0.3775, 0.8036, 0.2984], ["O", "2i", 0.39, 0.6886, 0.6078]], "relaxed_in": "r²SCAN", "starting_structure": "a guess, made by putting other elements into another crystal's structure, and relaxing or resizing it with learned potentials"}, "values": {"electron_frohlich_coupling": 3.93, "electron_polaron_binding_meV": 237, "electron_polaron_mass_m_e": 4.3, "hole_frohlich_coupling": 4.41, "hole_polaron_binding_meV": 267, "hole_polaron_mass_m_e": 6.5, "mean_longitudinal_polar_phonon_meV": 57}, "ground_state": {"method": "r²SCAN", "program": "dft", "energy_above_hull_meV_per_atom": 0, "magnetic_order": "none"}, "notes_on_the_results": {"notes": ["ε∞ is 3.52 and ε₀ is 11.8, and 1/ε∞ − 1/ε₀, as a mean over directions, is 0.198. The longitudinal polar modes that screen most lie between 29 and 136 meV. One mean stands for them only roughly.", "Electrons, at a point near k = (0.4, 0.28, −0.31): the conductivity mass is 1.6, and α uses ⟨√m⟩² = 1.5. Summed over the polar modes, α is 3.93, and with a mean phonon of 57 meV the length √(ħ/2mω) is 6.7 Å. The polaron is bound by 237 meV, and its mass is 4.3. By direction and band, the masses run from about 0.83 to 2.9 or more, so one mass stands for them only roughly.", "Holes, at the zone-boundary point k = (0.5, 0, −0.5): the conductivity mass is 1.9, and α uses ⟨√m⟩² = 1.9. Summed over the polar modes, α is 4.41, and with a mean phonon of 57 meV the length √(ħ/2mω) is 6.0 Å. The polaron is bound by 267 meV, and its mass is 6.5. With the band's anisotropy, the coupling adds to the polaron's mass, to first order, as α = 5.01 would in a round band. By direction and band, the masses run from about 1.1 to 5.4 or more, so one mass stands for them only roughly. So heavy a carrier, with so short a length, may really be a small polaron, which this model doesn't describe. The band is no ellipsoid, and by a rough estimate its warping could change the polaron's mass by a tenth to a fifth.", "Each band within 0.12 eV of an edge is calculated out to 0.4 Å⁻¹ from it, and interpolated smoothly between the calculated directions. The conductivity mass is from the carriers' mean squared speed in those bands, by Boltzmann's weights. Their kT is set to two fifths of the phonons' energy, so that a parabolic band's current would be carried at that energy.", "For the coupling and the range of masses, a band is taken as a parabola in each direction, which understates α and the polaron's mass where it flattens further out. Where it doesn't reach the phonons' energy, the parabola is fitted where it comes nearest to that, and is rough. In the coupling, a split-off band counts by its Boltzmann factor at 300 K, or is left out if it's over 0.04 eV away and flat in some direction. A polaron's mass is the conductivity mass times the factor that Feynman's whole solution gives for the ellipsoid that best fits its band.", "The remaining notes are on the crystal's structure and ground state.", "Without spin–orbit coupling, a wide gap in r²SCAN of an oxide of Bi is typically within about 10% of the measured edge of absorption."]}, "run_times": {"this_property": ["r²SCAN DFPT Γ-point phonons, permittivity and Born charges with their ground state (16 atoms, 48 k-points, further k-points of its own for the field's response): 42 s on 16 vCPUs (AMD EPYC).", "r²SCAN single point with band energies, 2 runs (16 atoms, 48 k-points): 13 s (bands at 189 k-points) and 20 s (bands at 393 k-points) on 16 vCPUs (AMD EPYC).", "r²SCAN single point with band energies, 2 runs (16 atoms, 48 k-points): 14 s (bands at 1 k-point) and 18 s (bands at 15 k-points) on 4 vCPUs (AMD EPYC).", "Together these used 22 vCPU-minutes."]}}